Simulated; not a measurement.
{"fragment": "CH3NH2", "formula": "CH5N", "face": "β-Mo₂N(001)", "about": "Part of a network of reactions for the thermal atomic layer deposition of Mo2N on itself. The slab was cut from the crystal at rev-vdW-DF2's lattice (a = 4.244, c = 7.987 Å), and is 10.3 Å thick, with its lowest 67% of atoms held and Mo and N outermost. In rev-vdW-DF2 it had the lowest surface energy of 12 endings with the film's own formula, of 8 low-index faces that aren't polar, each in its smallest cell. In rev-vdW-DF2's tests of this slab with Cl, CO and an adatom, a finer k-mesh than the energies' moved an energy of adsorption by up to 0.03 eV (1.3%), a wider cell (where the site was the same) by 0.01 eV (0.4%), and more held layers by 0.01 eV (0.6%), where the percentages are of those energies' mean size. In rev-vdW-DF2 3.5% of the bulk crystal's phonon modes are imaginary, down to 125i cm⁻¹, so it may distort, though this slab didn't. By that functional's static energies this ending would take up more N wherever the film is stable, so a lone fragment here binds to a face that would probably be partly covered. Vibrations are taken on a rigid slab, so by the reduced mass the stretch of a bond to one of its N, other than H's, can be a quarter or more too low. The film is taken to be this form of the crystal, though it may grow in another, or be amorphous.", "method": "Plane-wave PAW DFT. rev-vdW-DF2 made the structures and vibrations, from starts that learned potentials proposed, and r²SCAN+rVV10, optB88-vdW and RPBE are single points on those structures. optB88-vdW is close kin to rev-vdW-DF2, so their agreement shows little, and RPBE has no dispersion, so it binds large fragments too weakly. A star marks what is adsorbed. Each fragment is alone in its cell on a clean face, where a film that grows is crowded and rough. Energies are electronic, with no zero-point energy unless they say so. The slab is Mo72N36, with its lowest 72 atoms held, in a cell of 1.08 nm² by 27.5 Å, with a dipole correction. Its k-mesh is 2×2 shifted for structures and 3×3 shifted for energies, which are extrapolated from a Gaussian smearing of 0.2 eV. Each energy had a search for lower electronic states. rev-vdW-DF2's also tested for a magnet, and the other methods have spin only where it found one. Free molecules and solids were relaxed in rev-vdW-DF2 too, in cells and meshes of their own, and each method has one cutoff for them and the slab. Atoms count as bonded within 1.22 times the sum of their covalent radii plus 0.1 Å, and hollows of different stacking aren't told apart. Wavenumbers are with the slab held still, so by the reduced mass the stretch of a bond to one of its atoms is too low, by up to about half where that atom is much the lighter.", "search": "The learned potential PET-MAD relaxed 40 starts, which were made by docking it at random sites. It then tried 16 changes to the lowest. Another learned potential relaxed 96 more starts. DFT relaxed 5 of the proposed structures.", "known_errors": ["Against 9 binding energies of H, O and small molecules on Ru, Rh and Ir, derived from measurements, the mean absolute error was 0.33 eV (29% of the mean size) in rev-vdW-DF2, 0.49 (43%) in r²SCAN+rVV10, 0.33 (29%) in optB88-vdW and 0.29 (25%) in RPBE. In rev-vdW-DF2, all of them were too strong. RPBE's error is mostly that of NH₃ and two alkanes, which it binds too weakly or not at all. In rev-vdW-DF2, 7 differences between them of over 0.2 eV (0.61 on average) were 25% off, and 100% had the right sign. So rev-vdW-DF2 missed our pass mark (0.2 eV and 25%, with differences under 50% off and 85% right in sign). Trends between faces are barely tested. No measured case had a halogen, a precursor or a large ligand, or was on Mo or a compound.", "A random 75 early fragments were searched again, about three times as hard and from another seed. In rev-vdW-DF2 that found a state over 0.1 eV lower (3% of a mean formation energy) in 6 of them, by at most 0.8 eV. The larger ones among them had had about 50 to 65 starts on PET-MAD, where later ones have 112."], "adsorption_energy_eV": {"reaction": "CH3NH2(g) → CH3NH2*", "rev-vdW-DF2": -1.48, "r²SCAN+rVV10": -1.57, "optB88-vdW": -1.51, "RPBE": -0.74, "range": "0.83 eV, 63% of their mean size (0.09 eV without RPBE)", "signs": "agree"}, "formation_energy_eV": {"reaction": "CH4(g) + NH3(g) → CH3NH2* + H2(g)", "rev-vdW-DF2": -0.44, "r²SCAN+rVV10": -0.42, "optB88-vdW": -0.48, "RPBE": 0.42, "range": "0.90 eV, 205% of their mean size (0.06 eV without RPBE)", "signs": "differ, but only by RPBE's"}, "desorption": {"about": "Whole, by detailed balance with an ideal gas, assuming that every collision sticks with no barrier, on 15 sites a nm². It may react sooner. The adsorbate's atoms vibrate harmonically on a rigid slab, with imaginary modes and those under 50 cm⁻¹ raised to that, which understates the entropy of what is loosely bound.", "°C": [200, 300, 400], "rev-vdW-DF2_zero_point_change_on_adsorbing_eV": 0.09, "free_energy_of_adsorption_at_10_Pa_eV": {"rev-vdW-DF2": [-0.2, 0.04, 0.29], "r²SCAN+rVV10": [-0.29, -0.05, 0.2], "optB88-vdW": [-0.24, 0.01, 0.26], "RPBE": [0.53, 0.78, 1.02]}, "log10_rate_constant_per_s": {"rev-vdW-DF2": [2.0, 4.5, 6.3], "r²SCAN+rVV10": [1.0, 3.7, 5.6], "optB88-vdW": [1.6, 4.2, 6.0], "RPBE": [9.8, 11.0, 11.8], "range": [8.8, 7.3, 6.2], "range_without_RPBE": [1.0, 0.8, 0.7]}}, "in_rev-vdW-DF2": {"bonded": "N to 1 Mo", "bonds_to_the_slab_Å": {"N5–Mo(s)": [2.26]}, "own_bonds_Å": {"C1–H2": 1.1, "C1–H3": 1.1, "C1–H4": 1.1, "C1–N5": 1.48, "N5–H6": 1.03, "N5–H7": 1.03}, "bader_charge_e": 0.05, "bader_charges_e": {"C1": 0.3, "H2": 0.01, "H3": 0.02, "H4": 0.02, "N5": -1.03, "H6": 0.37, "H7": 0.36}, "work_function_eV": {"clean": 4.15, "with_it": 3.45}, "d_band_centre_of_the_bonded_atoms_when_clean_eV": -0.35, "largest_move_of_a_slab_atom_Å": 0.06, "wavenumbers_cm-1": "62 89 118 207 228 361 572 963 984 999 1180 1288 1397 1439 1450 1577 2932 3004 3023 3318 3382", "poses_and_their_eV_above_it_on_the_structures_mesh": [["N to 1 Mo", 0.0], ["N to 1 Mo", 0.07]], "structure_Å": "C1 0.00 0.00 2.84; H2 0.04 -0.20 3.93; H3 0.78 0.73 2.58; H4 -0.98 0.43 2.58; N5 0.21 -1.23 2.05; H6 -0.51 -1.93 2.28; H7 1.11 -1.66 2.28; Mo(s) 0.18 -1.12 -0.21"}, "run_times": ["a search for a fragment's poses with the learned potential PET-MAD (115 atoms): 300 s on 16 vCPUs (Intel Xeon).", "relaxations with a learned potential, and not DFT (115 atoms): 13 s on one shared H100.", "rev-vdW-DF2 relaxation of a slab, 6 runs (108 to 115 atoms): 56 to 191 s each on 16 vCPUs (AMD EPYC, Intel Xeon).", "rev-vdW-DF2 single point on a slab, with a search for lower electronic states, 3 runs (108 to 115 atoms): 31 to 1,487 s each on 16 vCPUs (AMD EPYC, Intel Xeon).", "r²SCAN+rVV10 single point on a slab, with a search for lower electronic states, 2 runs (108 to 115 atoms): 227 to 331 s each on 16 vCPUs (AMD EPYC).", "optB88-vdW single point on a slab, with a search for lower electronic states, 2 runs (108 to 115 atoms): 95 to 171 s each on 16 vCPUs (Intel Xeon).", "RPBE single point on a slab, with a search for lower electronic states, 2 runs (108 to 115 atoms): 74 to 122 s each on 16 vCPUs (AMD EPYC, Intel Xeon).", "rev-vdW-DF2 force constants of an adsorbate by finite differences in the DFT code, 2 runs (115 atoms): 438 to 673 s each on 16 vCPUs (AMD EPYC, Intel Xeon)."]}